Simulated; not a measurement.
{"material": "Y₃Si₅ on ZnSe(110)", "family": "semiconductors under one contact", "design": {"semiconductor": "ZnSe", "face": "(110)", "contact": "Y3Si5"}, "name": "Y₃Si₅ on ZnSe(110)", "semiconductor": "ZnSe", "semiconductor_face": "(110)", "contact": "Y3Si5", "contact_structure": "AlB₂ type with ordered vacancies", "contact_space_group": "P-62m", "spin": "none, so any magnetic order is left out", "terminating_element": null, "segregated_element": null, "method": "Periodic cells of alternating semiconductor and contact, each with two interfaces and its own orientation of the contact, which takes the strain. The learned potential PET-MAD chose each cell's endings and arrangement. Our DFT code then relaxed all but the semiconductor's middle in r²SCAN (PAW, 480 eV). A barrier joins r²SCAN's Fermi level to the bulk's HSE06 band edges through the electrostatic potential in that middle, with spin–orbit coupling in the valence edge. It and the interface energy are means of the cell's two interfaces. The interface energy is against the bulk semiconductor and the strained contact, whose strain energy is the learned potential's, at the chemical potentials given, which are in the middle of any range that is left free, and against the pure element for any added atoms. That with no reservoir has each cell at the potentials that favour it least, of those that the two crystals allow. A relaxation has settled once its forces are under 0.12 eV/Å and the next step promises under 0.03 eV, or once they are under 0.35 eV/Å and two steps have gained under 0.03 eV.", "check_against_measurements": {"summary": "The calculated electron barriers were compared with 84 published values, for cleanly laid metals and a few silicides on 16 semiconductors, and their difference between two semiconductors under one contact was 0.42 eV off (root mean square), or 0.38 eV without two partly finished cases. Diamond, SiC, GaN and ZnO were then set aside, as their barriers had been 0.6 to 1.2 eV off in separate checks of changing the contact, and on the other eleven it was 0.30 eV off, against 0.58 eV for predicting none, with barriers that were 0.16 eV too low on average, and nearly 0.4 eV on ZnS, ZnTe and CdTe. The difference between two contacts on one III–V crystal was worse than predicting none, and so was that between two nitrides or other such compounds on Si or Ge. On Ge, counting a later comparison, six of the seven contacts that were calculated under 0.35 eV measure 0.49 to 0.60. The ordered alloys, InAs, GaSb, AlSb, AlP, BP, BAs, BeTe, CdSe, the polar faces of CdS, compound contacts on any of these but Si and Ge, hole barriers, interface energies and the effect of changing the face are unchecked.", "properties": {"electron barrier": {"bar": "missed, with an error in a change of 0.42 eV, against a bar of 0.40 and 1.50 for predicting no change, once two partly finished cases are counted", "least_change_taken_as_resolved": "0.45 eV"}}, "failed": {"a barrier's change between two contacts on one III–V crystal": "an error in a change of 0.22 eV, against a bar of 0.40 and 0.17 for predicting no change", "a barrier's change between two nitrides or other such compounds on Si or Ge": "an error in a change of 0.36 eV, against a bar of 0.40 and 0.26 for predicting no change"}}, "notes": ["every interface is clean and at 0 K; the search lets the outer 3 to 4 Å of each crystal mix, which for a reactive metal can take up most or all of the contact, as that may be only 11 Å thick", "the search is short and can miss the lowest arrangement, and the barriers have no image lowering or band bending", "the k-mesh is shifted to leave out the zone's centre, so states at a band's very edge aren't sampled; a negative barrier means that the Fermi level lies in the band, and its size is rough", "VASP supplied the band edges' small steps from the k-mesh to the true extrema, and the spin–orbit shift"], "caution": "Some of these results are doubtful; see the notes after them.", "electron_barrier_eV": 0.81, "hole_barrier_eV": 1.48, "hse06_band_gap_eV": 2.29, "interface_energy_J_per_m2": -0.51, "interface_energy_with_no_reservoir_J_per_m2": 0.43, "values_are": "means over the cells", "cells_without_a_result": 0, "barrier_standard_error_eV": 0.17, "barrier_standard_error_is": "from the difference between a cell's two interfaces", "chemical_potentials_against_the_elements_eV": {"Zn": -0.85, "Se": -0.85, "Y": -0.96, "Si": -0.58}, "cells": [{"contact_face": "(11-20)", "contact_strains_percent": [-1.5, -3.7], "area_angstrom2": 90.8, "formula": "Se56Si32Y24Zn49", "electron_barrier_eV": 0.81, "hole_barrier_eV": 1.48, "interface_energy_J_per_m2": -0.51, "rough_electron_barriers_at_the_semiconductors_upper_and_lower_faces_from_the_field_in_its_middle_eV": [0.64, 0.99], "k_mesh": [4, 2, 1], "largest_force_eV_per_angstrom": 0.032, "relaxation_settled": true, "thickest_mixed_layer_angstrom": 0.0, "contact_atoms": 56, "contact_atoms_over_3.6_angstrom_from_the_semiconductors": 35, "structure_from_the_learned_potential": {"lattice_angstrom": [[8.015, 0.0, 0.0], [0.0, 11.334, 0.0], [-2.003, 3.891, 38.906]], "species": ["Si", "Si", "Si", "Si", "Si", "Si", "Si", "Si", "Si", "Si", "Y", "Y", "Y", "Y", "Y", "Y", "Se", "Se", "Se", "Se", "Se", "Se", "Se", "Se", "Zn", "Zn", "Zn", "Zn", "Zn", "Zn", "Zn", "Zn", "Se", "Se", "Se", "Se", "Se", "Se", "Se", "Se", "Zn", "Zn", "Zn", "Zn", "Se", "Se", "Se", "Se", "Zn", "Zn", "Zn", "Zn", "Se", "Se", "Se", "Se", "Zn", "Zn", "Zn", "Zn", "Se", "Se", "Se", "Se", "Zn", "Zn", "Zn", "Zn", "Se", "Se", "Se", "Se", "Zn", "Zn", "Zn", "Zn", "Se", "Se", "Se", "Se", "Zn", "Zn", "Zn", "Zn", "Se", "Se", "Se", "Se", "Zn", "Zn", "Zn", "Zn", "Se", "Se", "Se", "Se", "Zn", "Zn", "Zn", "Zn", "Se", "Zn", "Zn", "Se", "Se", "Se", "Zn", "Zn", "Zn", "Zn", "Zn", "Zn", "Se", "Se", "Se", "Se", "Se", "Se", "Zn", "Se", "Se", "Y", "Y", "Y", "Y", "Y", "Y", "Si", "Si", "Si", "Si", "Si", "Si", "Si", "Si", "Si", "Si", "Y", "Y", "Y", "Y", "Y", "Y", "Si", "Si", "Si", "Si", "Si", "Si", "Si", "Si", "Si", "Si", "Y", "Y", "Y", "Y", "Y", "Y", "Si", "Si"], "cartesian_positions_angstrom": [[8.01, 3.407, -15.496], [4.004, 3.421, -15.484], [4.002, 10.812, -15.541], [8.009, 10.818, -15.568], [-0.01, 5.687, -14.619], [3.996, 5.758, -14.686], [3.999, 8.484, -14.676], [8.007, 8.537, -14.63], [8.009, 1.429, -14.233], [4.002, 1.433, -14.232], [6.01, 10.766, -13.383], [1.997, 10.766, -13.383], [1.999, 7.178, -12.767], [5.996, 7.177, -12.768], [6.008, 3.383, -13.268], [1.998, 3.386, -13.27], [8.01, 4.927, -11.906], [4.004, 4.958, -11.937], [8.012, 9.47, -11.776], [4.005, 9.452, -11.799], [2.004, 1.482, -10.45], [6.008, 1.482, -10.45], [6.012, 7.106, -9.842], [2.005, 7.106, -9.841], [4.007, 11.376, -10.111], [8.014, 11.382, -10.105], [4.009, 5.779, -9.585], [8.016, 5.784, -9.572], [6.01, 2.676, -8.145], [2.005, 2.675, -8.146], [6.011, 8.625, -7.946], [2.004, 8.625, -7.945], [4.007, 10.03, -8.043], [8.014, 10.031, -8.039], [8.015, 4.077, -7.929], [4.007, 4.08, -7.933], [6.011, 7.084, -6.011], [6.011, 1.417, -6.011], [2.004, 7.084, -6.011], [2.004, 1.417, -6.011], [0.0, 0.0, -6.011], [0.0, 5.667, -6.011], [4.007, 0.0, -6.011], [4.007, 5.667, -6.011], [0.0, 9.918, -4.007], [0.0, 4.25, -4.007], [4.007, 9.918, -4.007], [4.007, 4.25, -4.007], [2.004, 2.834, -4.007], [2.004, 8.501, -4.007], [6.011, 2.834, -4.007], [6.011, 8.501, -4.007], [2.004, 1.417, -2.004], [2.004, 7.084, -2.004], [6.011, 1.417, -2.004], [6.011, 7.084, -2.004], [4.007, 5.667, -2.004], [4.007, 0.0, -2.004], [0.0, 5.667, -2.004], [0.0, 0.0, -2.004], [4.007, 4.25, 0.0], [4.007, 9.918, 0.0], [0.0, 4.25, 0.0], [0.0, 9.918, 0.0], [6.011, 8.501, 0.0], [6.011, 2.834, 0.0], [2.004, 8.501, 0.0], [2.004, 2.834, 0.0], [6.011, 7.084, 2.004], [6.011, 1.417, 2.004], [2.004, 7.084, 2.004], [2.004, 1.417, 2.004], [0.0, 0.0, 2.004], [0.0, 5.667, 2.004], [4.007, 0.0, 2.004], [4.007, 5.667, 2.004], [0.0, 9.918, 4.007], [0.0, 4.25, 4.007], [4.007, 9.918, 4.007], [4.007, 4.25, 4.007], [2.004, 2.834, 4.007], [2.004, 8.501, 4.007], [6.011, 2.834, 4.007], [6.011, 8.501, 4.007], [2.004, 1.417, 6.011], [2.004, 7.084, 6.011], [6.011, 1.417, 6.011], [6.011, 7.084, 6.011], [4.007, 5.667, 6.011], [4.007, 0.0, 6.011], [0.0, 5.667, 6.011], [0.0, 0.0, 6.011], [4.027, 4.252, 8.04], [7.996, 4.254, 8.041], [4.001, 9.947, 8.072], [0.007, 9.946, 8.071], [2.005, 2.864, 7.952], [6.012, 8.546, 7.977], [2.006, 8.524, 7.984], [6.014, 2.818, 7.987], [2.003, 6.968, 9.893], [4.06, 5.658, 10.052], [7.961, 5.66, 10.053], [2.004, 1.461, 9.958], [6.009, 7.133, 9.999], [6.012, 1.442, 10.004], [4.009, 11.371, 10.093], [8.015, 11.371, 10.092], [2.01, 3.21, 11.649], [2.005, 8.236, 11.878], [6.017, 2.949, 11.971], [6.012, 8.422, 12.032], [4.052, 4.433, 12.185], [7.979, 4.433, 12.184], [3.912, 9.804, 12.164], [0.094, 9.803, 12.165], [6.004, 1.098, 13.482], [1.995, 1.668, 13.495], [2.003, 10.677, 13.633], [1.998, 7.196, 14.167], [6.006, 7.21, 14.181], [3.99, 5.323, 15.101], [0.005, 5.324, 15.102], [7.953, 1.614, 15.34], [4.054, 1.616, 15.339], [7.958, 9.033, 15.281], [4.052, 9.028, 15.284], [1.998, 10.898, 16.173], [6.0, 10.927, 16.319], [6.004, 3.58, 16.298], [1.996, 3.587, 16.282], [6.006, 5.7, 17.31], [1.999, 5.685, 17.337], [1.998, 8.886, 17.417], [1.998, 1.584, 17.533], [6.005, 8.948, 17.546], [6.003, 1.603, 17.637], [3.982, 10.979, 18.542], [8.026, 10.979, 18.54], [3.983, 3.456, 18.663], [8.027, 3.456, 18.664], [4.002, 7.287, 18.776], [8.008, 7.286, 18.776], [6.005, 5.331, 19.696], [1.998, 5.348, 19.708], [6.006, 9.404, 19.97], [1.998, 9.343, 19.897], [6.006, 1.083, 20.062], [1.998, 1.273, 19.955], [6.004, 7.241, 21.005], [1.997, 7.244, 21.018], [6.003, 3.367, 20.92], [1.996, 3.423, 20.972], [4.006, 5.324, 22.166], [8.007, 5.324, 22.166], [4.002, 9.058, 22.139], [8.008, 9.057, 22.138], [3.995, 1.617, 22.123], [8.012, 1.618, 22.124], [6.004, 11.019, 22.255], [1.996, 11.011, 22.083]]}, "structure_relaxed_in_r2scan": {"lattice_angstrom": [[8.015, 0.0, 0.0], [0.0, 11.334, 0.0], [-2.007, 3.847, 38.984]], "species": ["Si", "Si", "Si", "Si", "Si", "Si", "Si", "Si", "Si", "Si", "Y", "Y", "Y", "Y", "Y", "Y", "Se", "Se", "Se", "Se", "Se", "Se", "Se", "Se", "Zn", "Zn", "Zn", "Zn", "Zn", "Zn", "Zn", "Zn", "Se", "Se", "Se", "Se", "Se", "Se", "Se", "Se", "Zn", "Zn", "Zn", "Zn", "Se", "Se", "Se", "Se", "Zn", "Zn", "Zn", "Zn", "Se", "Se", "Se", "Se", "Zn", "Zn", "Zn", "Zn", "Se", "Se", "Se", "Se", "Zn", "Zn", "Zn", "Zn", "Se", "Se", "Se", "Se", "Zn", "Zn", "Zn", "Zn", "Se", "Se", "Se", "Se", "Zn", "Zn", "Zn", "Zn", "Se", "Se", "Se", "Se", "Zn", "Zn", "Zn", "Zn", "Se", "Se", "Se", "Se", "Zn", "Zn", "Zn", "Zn", "Se", "Zn", "Zn", "Se", "Se", "Se", "Zn", "Zn", "Zn", "Zn", "Zn", "Zn", "Se", "Se", "Se", "Se", "Se", "Se", "Zn", "Se", "Se", "Y", "Y", "Y", "Y", "Y", "Y", "Si", "Si", "Si", "Si", "Si", "Si", "Si", "Si", "Si", "Si", "Y", "Y", "Y", "Y", "Y", "Y", "Si", "Si", "Si", "Si", "Si", "Si", "Si", "Si", "Si", "Si", "Y", "Y", "Y", "Y", "Y", "Y", "Si", "Si"], "cartesian_positions_angstrom": [[8.012, 3.45, -15.589], [4.004, 3.462, -15.578], [4.004, 10.851, -15.6], [8.012, 10.848, -15.622], [-0.002, 5.717, -14.716], [4.005, 5.732, -14.719], [4.004, 8.591, -14.703], [8.012, 8.617, -14.697], [8.012, 1.48, -14.293], [4.005, 1.487, -14.288], [6.011, 10.784, -13.455], [1.998, 10.784, -13.455], [2.001, 7.186, -12.8], [6.009, 7.186, -12.8], [6.008, 3.495, -13.413], [2.001, 3.495, -13.413], [8.012, 4.992, -11.936], [4.004, 4.994, -11.941], [8.012, 9.514, -11.803], [4.005, 9.519, -11.81], [2.001, 1.471, -10.414], [6.01, 1.471, -10.414], [6.008, 7.114, -9.852], [2.002, 7.114, -9.852], [4.006, 11.378, -10.092], [8.013, 11.377, -10.089], [4.005, 5.778, -9.594], [8.012, 5.779, -9.591], [6.01, 2.67, -8.179], [2.002, 2.67, -8.179], [6.009, 8.619, -7.962], [2.003, 8.619, -7.962], [4.006, 10.013, -8.023], [8.014, 10.012, -8.021], [8.013, 4.08, -7.924], [4.006, 4.08, -7.926], [6.011, 7.084, -6.011], [6.011, 1.417, -6.011], [2.004, 7.084, -6.011], [2.004, 1.417, -6.011], [0.0, 0.0, -6.011], [0.0, 5.667, -6.011], [4.007, 0.0, -6.011], [4.007, 5.667, -6.011], [0.0, 9.918, -4.007], [0.0, 4.25, -4.007], [4.007, 9.918, -4.007], [4.007, 4.25, -4.007], [2.004, 2.834, -4.007], [2.004, 8.501, -4.007], [6.011, 2.834, -4.007], [6.011, 8.501, -4.007], [2.004, 1.417, -2.004], [2.004, 7.084, -2.004], [6.011, 1.417, -2.004], [6.011, 7.084, -2.004], [4.007, 5.667, -2.004], [4.007, 0.0, -2.004], [0.0, 5.667, -2.004], [0.0, 0.0, -2.004], [4.007, 4.25, 0.0], [4.007, 9.918, 0.0], [0.0, 4.25, 0.0], [0.0, 9.918, 0.0], [6.011, 8.501, 0.0], [6.011, 2.834, 0.0], [2.004, 8.501, 0.0], [2.004, 2.834, 0.0], [6.011, 7.084, 2.004], [6.011, 1.417, 2.004], [2.004, 7.084, 2.004], [2.004, 1.417, 2.004], [0.0, 0.0, 2.004], [0.0, 5.667, 2.004], [4.007, 0.0, 2.004], [4.007, 5.667, 2.004], [0.0, 9.918, 4.007], [0.0, 4.25, 4.007], [4.007, 9.918, 4.007], [4.007, 4.25, 4.007], [2.004, 2.834, 4.007], [2.004, 8.501, 4.007], [6.011, 2.834, 4.007], [6.011, 8.501, 4.007], [2.004, 1.417, 6.011], [2.004, 7.084, 6.011], [6.011, 1.417, 6.011], [6.011, 7.084, 6.011], [4.007, 5.667, 6.011], [4.007, 0.0, 6.011], [0.0, 5.667, 6.011], [0.0, 0.0, 6.011], [4.025, 4.252, 8.031], [7.995, 4.252, 8.031], [3.999, 9.948, 8.062], [0.006, 9.948, 8.062], [2.002, 2.863, 7.961], [6.01, 8.548, 7.985], [2.003, 8.529, 7.991], [6.01, 2.819, 7.989], [2.001, 6.963, 9.889], [4.063, 5.658, 10.057], [7.954, 5.658, 10.056], [2.002, 1.464, 9.959], [6.009, 7.13, 9.997], [6.009, 1.441, 9.996], [4.004, 11.369, 10.106], [8.014, 11.369, 10.106], [2.001, 3.203, 11.691], [2.0, 8.244, 11.879], [6.008, 2.963, 11.978], [6.008, 8.433, 12.043], [4.044, 4.445, 12.182], [7.972, 4.446, 12.181], [3.918, 9.796, 12.116], [0.082, 9.796, 12.116], [6.006, 1.111, 13.475], [1.998, 1.628, 13.502], [2.0, 10.622, 13.663], [1.999, 7.185, 14.17], [6.006, 7.248, 14.204], [3.995, 5.331, 15.134], [0.001, 5.331, 15.134], [7.953, 1.591, 15.357], [4.057, 1.591, 15.356], [8.004, 9.036, 15.346], [4.007, 9.036, 15.346], [1.998, 10.951, 16.277], [6.005, 10.941, 16.384], [6.005, 3.557, 16.317], [1.998, 3.537, 16.299], [6.005, 5.685, 17.327], [1.998, 5.611, 17.386], [1.998, 8.922, 17.489], [1.998, 1.577, 17.584], [6.005, 8.92, 17.552], [6.005, 1.609, 17.623], [3.984, 10.988, 18.603], [8.025, 10.988, 18.603], [3.993, 3.457, 18.719], [8.017, 3.457, 18.719], [3.992, 7.266, 18.81], [8.018, 7.266, 18.81], [6.005, 5.337, 19.703], [1.998, 5.337, 19.748], [6.005, 9.405, 19.976], [1.998, 9.407, 19.951], [6.005, 1.19, 20.039], [1.998, 1.234, 20.017], [6.005, 7.242, 21.005], [1.998, 7.252, 21.017], [6.005, 3.408, 20.973], [1.998, 3.408, 21.003], [4.0, 5.336, 22.18], [8.009, 5.336, 22.18], [4.001, 9.052, 22.144], [8.009, 9.052, 22.144], [3.997, 1.622, 22.118], [8.012, 1.622, 22.118], [6.005, 11.019, 22.207], [1.998, 11.012, 22.175]]}}], "notes_on_the_results": {"notes": ["in cell 1 the two interfaces together are rich in the semiconductor's anions, as the search could choose among a face's endings and add atoms; a real contact with fewer to draw on could have another barrier", "a negative interface energy may mean that the two crystals gain by reacting, or may come from where a free chemical potential was put in its range. The barrier is that of the arrangements found, and another search could give a different one", "the search could add or remove atoms at the chemical potentials given, as if from a reservoir, and the interface energy includes what that gained; had the two crystals been their only source, with pure elements left over, the same cells would give 0.43 J/m², or less if those elements reacted in turn", "the calculated gap is 0.2 to 0.4 eV narrower than the measured one"]}, "run_times": ["structure search with the learned potential PET-MAD (161 atoms): 837 s on 16 vCPUs (Intel Xeon).", "r²SCAN relaxation in our DFT code (161 atoms): 383 s on 16 vCPUs (AMD EPYC).", "r²SCAN single point in our DFT code (161 atoms): 961 s on 16 vCPUs (AMD EPYC)."]}